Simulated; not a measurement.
{"property": "core-level binding energies and their shifts (XPS)", "surface": "bare β-Si₃N₄(0001)", "species": "C4F6 (hexafluorobutadiene), adsorbed whole. 1 of its C is bonded to 1 N of the surface; 1 of its C is bonded to 1 Si of the surface; 1 of its F is bonded to 1 Si of the surface.", "structure_from": "r²SCAN+rVV10 in our DFT code relaxed it, after a search with a learned potential. It's the lowest structure found in which the adsorbate stays whole, but the search also met a lower product of a reaction. In that functional it lies at -3.08 eV from the clean slab and the free adsorbate.", "series": ["Core levels after adsorption of the fluorocarbons on bare β-Si₃N₄(0001), changing the carbon frame", "Core levels after adsorption of C4F6 on β-Si₃N₄(0001), changing how the surface is ended"], "slab": "The slab was cut from the bulk crystal, with five atomic planes. Its lowest layers are held at the bulk's places, and their cut bonds are capped with H. Its top was annealed with the learned potential PET-MAD-S 1.6, and r²SCAN+rVV10 then chose among several forms. Here its cell has 45 Si, 60 N, 18 H, 6 F and 4 C in all, on 1.50 nm², which makes 0.67 of the added species per nm². This is the cleaved face, whose threefold Si and twofold N atoms have states in the gap. The crystal's own narrow channels run straight through the slab, to its held back. The clean face is metastable, as a rearranged form of a slab of 123 atoms lies about 1.5 eV lower in r²SCAN+rVV10.", "definition": "A binding energy is the energy that takes one electron out of that atom's core shell, with the other electrons relaxed and the nuclei held, as in the main line of an X-ray photoelectron spectrum (XPS). It counts from the clean face's vacuum level, with the substrate's own lines held where they are on the clean face, as spectra are aligned in practice. A measured spectrum counts from the sample's Fermi level, and so lies several eV lower, so it's the distances between the lines here, the substrate's included, that compare with one. A shift is this line less the other, so that a positive one is a higher binding energy. Its initial-state part is the change in the depth of the shell's Kohn–Sham level without a hole, and its final-state part is the rest, which is negative where the hole is better screened. Satellites, multiplets and vibrations are left out.", "method": "Plane-wave PAW DFT in VASP 6.6.1, in r²SCAN, HSE06 and PBEsol, all on that one structure, with a cutoff of 450 eV, real-space projectors, Gaussian smearing of 0.05 eV, the Γ point, and the Coulomb kernel cut off across the vacuum. The PAW files are Si_GW, N_GW, H, F and C. Each energy is the difference of two self-consistent total energies, with and without the hole (ΔSCF). The hole is spherical and has no spin, and the rest of the core is frozen. The runs have no spin. The electron leaves the slab. Our own classical correction turns the thin slab, with a hole in every cell, into a thick solid with one hole. It treats the hole as a charge in a layered dielectric (after Komsa and Pasquarello, Phys. Rev. Lett. 110, 095505, 2013), whose permittivity is the slab's own answer to a field in r²SCAN. With a hole the bands' fillings are held, with few or no empty bands, so VASP's warnings of too few bands and of their order are expected. The energy is minimised until a step gains under 3 meV, or for at most 16 steps (twice, if those still gain over 30), in PBEsol from the ground state's orbitals, and then in each other functional from the last one's. That aims at the state which grows out of the ground state, though where the hole pulls an empty level down, electrons can drift into it. Charges are Bader's, from critic2, and count the hole's own. They're only a rough guide to a shift, since a hole makes its atom's basin swell, and the border between two atoms of one element moves easily. So a species' gain of Bader electrons overstates what the hole draws from the slab, most of all where its atom is bonded to the surface. A bond here is a distance within about 0.4 Å of the sum of two covalent radii.", "scale": "The calculation gives only differences, so each functional is made to match one measured line of each element, which no shift depends on: F 1s at 694.31 eV in HF gas (as given by Beach, 1985); C 1s at 290.84 eV in CH4 gas (as given by Wang and Chong, 2025); Si 2p3/2 at 107.1 eV in SiH4 gas (our estimate from the 107.3 eV that Ozaki et al., 2016 give for Si 2p, which we take for the doublet's centre); N 1s at 405.52 eV in NH3 gas (as given by Jana and Herbert, 2023).", "known_errors": "Our lab check was on OH, water and small molecules on oxides, half of them on TiO₂. r²SCAN missed 14 measured shifts between two lines of one element in one sample by 0.30 eV on average, or 11% of their mean size (HSE06 by 0.31 eV and PBEsol by 0.29 eV), and by 1.1 at most, and had the right sign in 14 of the 14 of 0.2 eV or more. It missed 4 distances between lines of unlike elements by 0.34 eV on average, or 0.16% (HSE06 by 0.26 eV and PBEsol by 0.53 eV), and by 0.5 at most. That met our own marks. It had no case like this one, with such a species on this sort of substrate, so these values' errors may be larger. On the molecules by which we chose the PAW files, r²SCAN's shifts differed on average from those of all-electron PySCF, whose whole core relaxes, by 0.03 eV for F (3%; 8 molecules; 0.01 eV in the final-state part alone), 0.05 eV for C (1%; 10 molecules; 0.03 eV in the final-state part alone), 0.18 eV for Si (7%; 6 molecules; 0.11 eV in the final-state part alone) and 0.04 eV for N (1%; 8 molecules; 0.02 eV in the final-state part alone). In tests on a few insulators and semiconductors, a line moved by 0.03 eV on average and 0.16 at most with the holes twice as far apart, at the same coverage (21 holes, in PBEsol); by 0.03 eV on average and 0.10 at most with a thicker slab (9 holes, in PBEsol); by 0.01 eV on average and 0.08 at most with a finer k-mesh (15 holes, in PBEsol); by 0.03 eV on average and 0.13 at most with a cutoff of 600 eV and exact projectors (9 holes, in r²SCAN). Between our thin slabs of one compound, the distance of the substrate's own lines from each other varies by up to about 0.4 eV (0.7 in SrTiO₃). No shift of a surface species from a free molecule was checked against measurements, and such a one also has the error of the face's vacuum level. The lines are for this coverage, and include the field of the species in the other cells. In three PBEsol tests outside metals, a quarter of the coverage moved a line by 0.14 to 0.37 eV, or 14 to 27% of the species' change to the vacuum level. A line also depends on its structure: bonds 0.02 Å shorter moved one molecule's Hf 4f by 0.22 eV.", "substrate": {"about": "Its own lines are of a hole on one atom near the clean slab's middle, which is only 3 Å under its outermost atoms, moved by their initial-state shifts to the mean of that element's atoms there.", "binding_energy_eV": {"Si 2p3/2": {"r²SCAN": 106.81, "HSE06": 106.81, "PBEsol": 106.73}, "N 1s": {"r²SCAN": 402.64, "HSE06": 402.66, "PBEsol": 402.81}}, "standard_deviation_of_those_atoms'_levels_in_r²SCAN_eV": {"Si": 0.15, "N": 0.25}, "electronic_permittivity_in_the_slab's_middle_in_r²SCAN": 4.3, "change_of_the_vacuum_level_from_the_clean_face's_in_r²SCAN_eV": -0.32}, "lines": [{"line": "F 1s", "atom": "F1", "which_is": "F in C4F6, bonded to C, and to Si of the surface", "atoms_like_it_with_itself": 1, "bond_lengths_ang": {"C": [1.45], "surface Si": [1.83]}, "height_over_the_clean_face's_outermost_heavy_atom_ang": 1.2, "doubt": "Its energy was slow to settle, probably as electrons drifted into a level that the hole pulls down. So every functional's value may include some or all of that transfer, and a measured line may be split, or lie higher. ", "binding_energy_eV": {"r²SCAN": 695.32, "HSE06": 695.44, "PBEsol": 695.26}, "shifts": [{"from": "free C4F6's F bonded to C (the one at 693.71 eV in r²SCAN, 1.35 Å from its heavy neighbour)", "eV": {"r²SCAN": 1.61, "HSE06": 1.68, "PBEsol": 1.56}, "initial-state_part_in_r²SCAN_eV": 3.62, "final-state_part_in_r²SCAN_eV": -2.01}], "in_r²SCAN": {"bader_charge_without_and_with_the_hole_e": [-0.7, -0.03], "species'_gain_of_bader_electrons_with_the_hole": 0.27, "correction_for_the_hole's_images_already_included_eV": 2.07}}, {"line": "C 1s", "atom": "C2", "which_is": "C in C4F6, bonded to F and 2 C, and to N of the surface", "atoms_like_it_with_itself": 1, "bond_lengths_ang": {"F": [1.39], "C": [1.51, 1.6], "surface N": [1.43]}, "height_over_the_clean_face's_outermost_heavy_atom_ang": 1.1, "binding_energy_eV": {"r²SCAN": 294.85, "HSE06": 295.07, "PBEsol": 294.76}, "shifts": [{"from": "free C4F6's C bonded to 2 C and F", "eV": {"r²SCAN": 0.69, "HSE06": 0.75, "PBEsol": 0.67}, "initial-state_part_in_r²SCAN_eV": 2.18, "final-state_part_in_r²SCAN_eV": -1.49}], "in_r²SCAN": {"bader_charge_without_and_with_the_hole_e": [1.08, 0.01], "species'_gain_of_bader_electrons_with_the_hole": 0.77, "correction_for_the_hole's_images_already_included_eV": 2.1}}, {"line": "C 1s", "atom": "C3", "which_is": "C in C4F6, bonded to 2 F and C, and to Si of the surface", "atoms_like_it_with_itself": 1, "bond_lengths_ang": {"F": [1.36, 1.39], "C": [1.6], "surface Si": [1.96]}, "height_over_the_clean_face's_outermost_heavy_atom_ang": 1.3, "binding_energy_eV": {"r²SCAN": 294.21, "HSE06": 294.41, "PBEsol": 294.2}, "shifts": [{"from": "free C4F6's C bonded to 2 F and C", "eV": {"r²SCAN": -1.88, "HSE06": -1.86, "PBEsol": -1.76}, "initial-state_part_in_r²SCAN_eV": -0.58, "final-state_part_in_r²SCAN_eV": -1.3}], "in_r²SCAN": {"bader_charge_without_and_with_the_hole_e": [0.64, 0.12], "species'_gain_of_bader_electrons_with_the_hole": 0.36, "correction_for_the_hole's_images_already_included_eV": 2.1}}, {"line": "F 1s", "atom": "F4", "which_is": "F in C4F6, bonded to C", "atoms_like_it_with_itself": 3, "bond_lengths_ang": {"C": [1.39]}, "height_over_the_clean_face's_outermost_heavy_atom_ang": 2.1, "binding_energy_eV": {"r²SCAN": 692.11, "HSE06": 692.09, "PBEsol": 692.15}, "shifts": [{"from": "free C4F6's F bonded to C (the mean of 3 such atoms, at 694.42 eV in r²SCAN, which lie from 693.71 to 694.79)", "eV": {"r²SCAN": -2.31, "HSE06": -2.39, "PBEsol": -2.25}, "initial-state_part_in_r²SCAN_eV": -0.9, "final-state_part_in_r²SCAN_eV": -1.41}], "in_r²SCAN": {"bader_charge_without_and_with_the_hole_e": [-0.67, 0.04], "species'_gain_of_bader_electrons_with_the_hole": 0.26, "range_of_the_like_atoms'_initial-state_shifts_from_this_one_eV": [-0.02, 0.21], "correction_for_the_hole's_images_already_included_eV": 2.18}}, {"line": "F 1s", "atom": "F5", "which_is": "F in C4F6, bonded to C", "atoms_like_it_with_itself": 2, "bond_lengths_ang": {"C": [1.3]}, "height_over_the_clean_face's_outermost_heavy_atom_ang": 4.1, "doubt": "Its energy was slow to settle, probably as electrons drifted into a level that the hole pulls down. So every functional's value may include some or all of that transfer, and a measured line may be split, or lie higher. ", "binding_energy_eV": {"r²SCAN": 694.99, "HSE06": 695.04, "PBEsol": 694.92}, "shifts": [{"from": "free C4F6's F bonded to C (the mean of 2 such atoms, at 694.78 eV in r²SCAN)", "eV": {"r²SCAN": 0.22, "HSE06": 0.21, "PBEsol": 0.16}, "initial-state_part_in_r²SCAN_eV": 1.18, "final-state_part_in_r²SCAN_eV": -0.96}], "in_r²SCAN": {"bader_charge_without_and_with_the_hole_e": [-0.63, 0.08], "species'_gain_of_bader_electrons_with_the_hole": 0.25, "range_of_the_like_atoms'_initial-state_shifts_from_this_one_eV": [0.0, 0.06], "correction_for_the_hole's_images_already_included_eV": 2.42}}, {"line": "C 1s", "atom": "C6", "which_is": "C in C4F6, bonded to 2 C and F", "atoms_like_it_with_itself": 1, "bond_lengths_ang": {"C": [1.32, 1.51], "F": [1.45]}, "height_over_the_clean_face's_outermost_heavy_atom_ang": 2.0, "doubt": "Its energy was slow to settle, probably as electrons drifted into a level that the hole pulls down. So every functional's value may include some or all of that transfer, and a measured line may be split, or lie higher. ", "binding_energy_eV": {"r²SCAN": 293.56, "HSE06": 294.04, "PBEsol": 293.44}, "shifts": [{"from": "free C4F6's C bonded to 2 C and F", "eV": {"r²SCAN": -0.61, "HSE06": -0.29, "PBEsol": -0.65}, "initial-state_part_in_r²SCAN_eV": 1.3, "final-state_part_in_r²SCAN_eV": -1.91}], "in_r²SCAN": {"bader_charge_without_and_with_the_hole_e": [0.58, -0.66], "species'_gain_of_bader_electrons_with_the_hole": 0.51, "correction_for_the_hole's_images_already_included_eV": 2.13}}, {"line": "C 1s", "atom": "C7", "which_is": "C in C4F6, bonded to 2 F and C", "atoms_like_it_with_itself": 1, "bond_lengths_ang": {"F": [1.3, 1.3], "C": [1.32]}, "height_over_the_clean_face's_outermost_heavy_atom_ang": 3.3, "rerun": "So r²SCAN and HSE06 were run again from r²SCAN's own ground state, which stops sooner, with less of that transfer, and those are the values here. Where a transfer is real, the first value may be the better one. PBEsol's correction for the images takes the new dipole too. At first r²SCAN gave 296.14 eV.", "doubt": "Its energy was slow to settle, probably as electrons drifted into a level that the hole pulls down. So every functional's value may include some or all of that transfer, and a measured line may be split, or lie higher. ", "binding_energy_eV": {"r²SCAN": 296.48, "HSE06": 296.63, "PBEsol": 296.24}, "shifts": [{"from": "free C4F6's C bonded to 2 F and C", "eV": {"r²SCAN": 0.38, "HSE06": 0.36, "PBEsol": 0.27}, "initial-state_part_in_r²SCAN_eV": 1.5, "final-state_part_in_r²SCAN_eV": -1.12}], "in_r²SCAN": {"bader_charge_without_and_with_the_hole_e": [1.22, 0.32], "species'_gain_of_bader_electrons_with_the_hole": 0.32, "correction_for_the_hole's_images_already_included_eV": 2.25}}, {"line": "Si 2p3/2", "atom": "Si8", "which_is": "surface Si bonded to 3 N, and to F of the species", "atoms_like_it_with_itself": 1, "bond_lengths_ang": {"N": [1.67, 1.7, 1.73], "species F": [1.83]}, "height_over_the_clean_face's_outermost_heavy_atom_ang": -0.4, "binding_energy_eV": {"r²SCAN": 108.91, "HSE06": 109.03, "PBEsol": 108.69}, "shifts": [{"from": "the substrate's own line", "eV": {"r²SCAN": 2.1, "HSE06": 2.22, "PBEsol": 1.96}, "initial-state_part_in_r²SCAN_eV": 2.04, "final-state_part_in_r²SCAN_eV": 0.06}], "in_r²SCAN": {"bader_charge_without_and_with_the_hole_e": [3.07, 2.98], "correction_for_the_hole's_images_already_included_eV": 1.9}}, {"line": "N 1s", "atom": "N9", "which_is": "surface N bonded to 2 Si, and to C of the species", "atoms_like_it_with_itself": 1, "bond_lengths_ang": {"Si": [1.7, 1.78], "species C": [1.43]}, "height_over_the_clean_face's_outermost_heavy_atom_ang": -0.3, "binding_energy_eV": {"r²SCAN": 404.44, "HSE06": 404.51, "PBEsol": 404.54}, "shifts": [{"from": "the substrate's own line", "eV": {"r²SCAN": 1.81, "HSE06": 1.85, "PBEsol": 1.73}, "initial-state_part_in_r²SCAN_eV": 1.51, "final-state_part_in_r²SCAN_eV": 0.3}], "in_r²SCAN": {"bader_charge_without_and_with_the_hole_e": [-1.89, -1.51], "correction_for_the_hole's_images_already_included_eV": 1.96}}, {"line": "Si 2p3/2", "atom": "Si10", "which_is": "surface Si bonded to 3 N, and to C of the species", "atoms_like_it_with_itself": 1, "bond_lengths_ang": {"N": [1.63, 1.77, 1.82], "species C": [1.96]}, "height_over_the_clean_face's_outermost_heavy_atom_ang": -0.2, "binding_energy_eV": {"r²SCAN": 106.27, "HSE06": 106.32, "PBEsol": 106.22}, "shifts": [{"from": "the substrate's own line", "eV": {"r²SCAN": -0.54, "HSE06": -0.49, "PBEsol": -0.51}, "initial-state_part_in_r²SCAN_eV": -0.54, "final-state_part_in_r²SCAN_eV": 0.0}], "in_r²SCAN": {"bader_charge_without_and_with_the_hole_e": [2.98, 2.68], "correction_for_the_hole's_images_already_included_eV": 1.92}}], "agreement_of_the_functionals": {"shifts_whose_sign_they_agree_on": 10, "shifts_whose_sign_they_disagree_on": 0, "their_mean_span": "0.14 eV, or 12% of the shifts' mean size"}, "clean_face's_top_atoms'_binding_energies_in_r²SCAN_eV": ["N bonded to 3 Si, 0.0 Å deep: 404.16", "Si bonded to 3 N, 0.5 Å deep: 107.24", "N bonded to 2 Si, 0.2 Å deep: 401.74", "Si bonded to 4 N, 1.6 Å deep: 106.64", "N bonded to 3 Si, 1.7 Å deep: 402.12", "N bonded to 3 Si, 1.7 Å deep: 402.98"], "structure": {"about": "In Å, with z along the outward normal. The atoms with lines are numbered, and the rest of the species and the slab's nearest atoms follow.", "cell_ang": [[13.158, 0.0, 0.0], [-6.579, 11.395, 0.0], [0.0, 0.0, 22.0]], "atoms": ["F1 0.00 0.00 0.00", "C2 0.56 -2.40 -0.17", "C3 2.07 -2.88 0.06", "F4 2.64 -1.93 0.89", "F5 0.25 -2.11 2.84", "C6 0.21 -1.24 0.73", "C7 0.06 -1.11 2.04", "Si8 -0.61 -0.53 -1.64", "N9 0.27 -1.98 -1.51", "Si10 3.30 -2.95 -1.46", "F 2.03 -4.01 0.80", "F -0.28 -3.44 0.21", "F -0.27 -0.01 2.64", "N 4.25 -1.63 -1.49", "N -0.10 0.35 -2.96", "N -2.29 -0.71 -1.26", "N 2.36 -3.14 -2.95", "Si 0.67 -2.95 -2.95", "N 4.29 -4.46 -1.24", "Si -0.54 -0.48 -4.43", "Si -3.11 0.76 -1.71", "N 0.18 -2.06 -4.38", "N -0.07 -4.48 -2.88", "Si 4.79 -0.90 -2.86", "N 1.89 1.68 -1.47", "Si 3.30 -3.08 -4.40", "Si 3.45 -5.89 -1.70", "N 1.87 -5.95 -1.46", "Si -3.15 -2.14 -1.72", "Si 0.98 1.75 -2.88", "N -2.20 2.06 -1.47", "Si 5.93 -4.49 -1.72", "N -2.26 -0.68 -4.38", "N -2.41 -3.03 -2.95", "N -2.29 -5.46 -1.46", "N 4.29 -1.66 -4.40", "N 4.31 -4.49 -4.39"]}, "run_times": ["the ground state of a slab in VASP, in PBEsol and then r²SCAN and then HSE06, with its answer to a field (133 atoms): 1,515 s on 16 vCPUs (AMD EPYC).", "a core hole of a slab in VASP, in PBEsol and then r²SCAN and then HSE06, 10 runs (133 atoms): 751 to 1,541 s each on 16 vCPUs (AMD EPYC, Intel Xeon).", "a core hole of a slab in VASP, in r²SCAN and then HSE06 (133 atoms): 1,124 s on 16 vCPUs (Intel Xeon)."]}